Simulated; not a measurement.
{"step": "Al(CH3)Cl* → AlCl* + CH3*", "face": "RuAl(110)", "about": "Part of a network of reactions for the thermal atomic layer deposition of RuAl on itself. The slab was cut from the crystal at rev-vdW-DF2's lattice (a = 2.993 Å), and is 6.3 Å thick, with its lowest 50% of atoms held and Al and Ru outermost. In rev-vdW-DF2 its surface energy is 42% above that of the lowest face that was tried, (100), at chemical potentials midway between those of the film's equilibria with its two neighbouring solids. In rev-vdW-DF2's tests of this slab with Cl, CO and an adatom, a finer k-mesh than the energies' moved an energy of adsorption by up to 0.007 eV (0.4%), a wider cell (where the site was the same) by 0.01 eV (0.6%), and more held layers by 0.05 eV (2.7%), where the percentages are of those energies' mean size. The clean slab has no moment in rev-vdW-DF2, but r²SCAN+rVV10 has a magnetic state that is 1 meV an atom lower, which isn't used.", "method": "Plane-wave PAW DFT in our DFT code. rev-vdW-DF2 made the structures and vibrations, from starts that learned potentials proposed, and r²SCAN+rVV10, optB88-vdW and RPBE are single points on those structures. optB88-vdW is close kin to rev-vdW-DF2, so their agreement shows little, and RPBE has no dispersion, so it binds large fragments too weakly. A star marks what is adsorbed. Each fragment is alone in its cell on a clean face, where a film that grows is crowded and rough. Energies are electronic, with no zero-point energy unless they say so. The slab is Al32Ru32, with its lowest 32 atoms held, in a cell of 1.01 nm² by 25 Å, with a dipole correction. Its k-mesh is 2×2 shifted for structures and 3×3 for energies, which are extrapolated from a Gaussian smearing of 0.2 eV. Each energy had a search for lower electronic states. rev-vdW-DF2's also tested for a magnet, and the other methods have spin only where it found one. Wavenumbers are with the slab held still, so by the reduced mass the stretch of a bond to one of its atoms is too low, by up to about half where that atom is much the lighter. Reactants and products are each at their lowest found, and apart, from runs that aren't among those timed here. Atoms count as bonded within 1.22 times the sum of their covalent radii plus 0.1 Å, and hollows of different stacking aren't told apart.", "search": "The learned potential PET-MAD began 18 scans and 40 guesses with the bonds half made, and refined the lowest, which it also tried at 24 other places. Another learned potential climbed from 32 copies of the lowest tops. DFT tried 3 of the lowest paths, and a lower one may exist. Moves between sites and conformers are taken to be faster than the step. One calculator jumped between all these structures, which is the likely cause of any warning on its trajectory's energy.", "known_errors": ["Against 15 barriers of small molecules on Ru, Rh, Ir and NiAl, derived from measurements (three are those of functionals that match molecular beams, one of them RPBE), the mean absolute error was 0.41 eV (46% of the mean size) in rev-vdW-DF2, 0.50 (55%) in r²SCAN+rVV10, 0.35 (39%) in optB88-vdW and 0.16 (18%) in RPBE. On average rev-vdW-DF2 put the 7 from the gas 0.56 eV (77%) too low, the 5 splittings on the surface 0.29 eV (31%) too low and the 3 recombinations 0.28 eV (22%) too high. In rev-vdW-DF2, 29 differences between them of over 0.2 eV (0.87 on average) were 58% off, and 86% had the right sign. So rev-vdW-DF2 missed our pass mark (0.2 eV and 25%, with differences under 50% off and 85% right in sign). RPBE met it. Trends between faces are barely tested. No measured case had a halogen, a precursor or a large ligand, or was on Mo or a silicide.", "In all 26 whole reactions that were checked against tabulated enthalpies (of metal halides, carbonyls and RuO₄), all four methods put the way from the gaseous precursor to the film too far uphill, by a mean 1.6 to 1.9 eV a molecule (47% to 57% of the mean size). Their spread doesn't show this error, and how it's shared among the steps is unknown.", "A random 162 steps were searched again on PET-MAD alone, about three times as hard and from another seed. In rev-vdW-DF2 its top was over 0.1 eV lower (about 14% of a typical barrier) in 24, and that much higher in 11. Only 10 of the lower ones were converged saddles that lead to the products, and those were at most 0.5 eV lower.", "As a test of the program alone, VASP made r²SCAN+rVV10 single points on the same structures for 1099 steps of smaller fragments without spin. Its barriers differed from our DFT code's by a mean 0.004 eV (0.6% of their mean size), and by at most 0.03."], "outcome": "The top is a saddle that was converged on DFT's forces, with a negative curvature along its mode. DFT relaxations from its two sides gave the structures before and after it. Those could stop at 0.05 eV/Å, so either may be a shelf and no true minimum.", "top_above_the_reactants_eV": {"rev-vdW-DF2": 0.16, "r²SCAN+rVV10": 0.13, "optB88-vdW": 0.19, "RPBE": 0.21, "range": "0.08 eV, 46% of their mean size (0.06 eV without RPBE)"}, "reaction_energy_eV": {"rev-vdW-DF2": -0.1, "r²SCAN+rVV10": -0.15, "optB88-vdW": 0.0, "RPBE": 0.04, "range": "0.19 eV, of values near zero (0.15 eV without RPBE)", "signs": "differ, but only by RPBE's"}, "rates": {"about": "By transition-state theory, at kT/h over the highest in free energy of the top and the two sides, with no tunnelling, diffusion or count of equivalent paths. Where two fragments meet, a constant is per site, and is to be multiplied by both coverages. The adsorbate's atoms vibrate harmonically on a rigid slab, with imaginary modes and those under 50 cm⁻¹ raised to that, which understates the entropy of what is loosely bound.", "°C": [200, 300, 400], "forward": {"rev-vdW-DF2_zero_point_change_to_the_top_eV": -0.01, "rev-vdW-DF2_prefactor_over_the_top_at_300_°C_per_s": "4.7e+11", "log10_rate_constant_per_s": {"rev-vdW-DF2": [10.1, 10.4, 10.6], "r²SCAN+rVV10": [10.4, 10.6, 10.8], "optB88-vdW": [9.7, 10.1, 10.3], "RPBE": [9.6, 9.9, 10.2], "range": [0.8, 0.7, 0.6], "range_without_RPBE": [0.7, 0.5, 0.5]}}, "backward": {"rev-vdW-DF2_zero_point_change_to_the_top_eV": 0.03, "rev-vdW-DF2_prefactor_over_the_top_at_300_°C_per_s": "4.6e+12", "log10_rate_constant_per_s": {"rev-vdW-DF2": [9.5, 10.1, 10.5], "r²SCAN+rVV10": [9.3, 9.9, 10.3], "optB88-vdW": [10.2, 10.6, 11.0], "RPBE": [10.4, 10.8, 11.1], "range": [1.1, 0.9, 0.8], "range_without_RPBE": [0.9, 0.7, 0.7]}}}, "in_rev-vdW-DF2": {"apart": {"Al(CH3)Cl*": "Al to 2 Al and 2 Ru; Cl to 1 Ru", "AlCl*": "Al to 2 Al and 2 Ru", "CH3*": "C to 1 Al and 2 Ru"}, "along_the_path": {"before": {"eV_against_the_top_on_the_structures_mesh": -0.02, "parting_Al1–C2_Å": 2.09, "bonded": "Al to 2 Al and 2 Ru; C to 1 Ru"}, "top": {"eV_against_the_top_on_the_structures_mesh": 0.0, "parting_Al1–C2_Å": 2.29, "bonded": "Al to 2 Al and 2 Ru; C to 1 Ru"}, "after": {"eV_against_the_top_on_the_structures_mesh": -0.33, "parting_Al1–C2_Å": 3.09, "bonded": "Al to 2 Al and 2 Ru; C to 2 Ru; H to 1 Ru"}}, "at_the_top": {"bonds_to_the_slab_Å": {"Al1–Ru(s)": [2.4, 2.48], "Al1–Al(s)": [2.88, 2.88], "C2–Ru(s)": [2.3]}, "own_bonds_Å": {"Al1–C2": 2.29, "C2–H3": 1.1, "C2–H4": 1.1, "C2–H5": 1.11, "Al1–Cl6": 2.12}, "bader_charge_e": 0.62, "bader_charges_e": {"Al1": 1.85, "C2": -0.48, "H3": 0.02, "H4": 0.02, "H5": 0.01, "Cl6": -0.8}, "work_function_eV": {"clean": 4.91, "with_it": 5.14}, "d_band_centre_of_the_bonded_atoms_when_clean_eV": -0.83, "largest_move_of_a_slab_atom_Å": 0.2, "wavenumbers_cm-1": "67i 33 96 125 156 186 192 218 373 543 576 709 1193 1383 1384 2826 2927 2982", "structure_Å": "Al1 0.00 0.00 1.94; C2 1.30 1.84 2.36; H3 1.92 1.18 2.99; H4 0.47 2.22 2.98; H5 1.94 2.73 2.17; Cl6 -0.40 -0.56 3.94; Al(s) -1.70 1.22 -0.03; Al(s) 1.73 -1.20 -0.03; Ru(s) 0.93 1.31 0.15; Ru(s) -0.89 -1.26 0.00"}}, "run_times": ["a search for a fragment's poses with the learned potential PET-MAD (70 atoms): 335 s on 16 vCPUs (AMD EPYC).", "a search for a step's saddles with the learned potential PET-MAD (70 atoms): 857 s on 16 vCPUs (AMD EPYC).", "rev-vdW-DF2 search for a saddle and its ends in our DFT code, with the learned potential PET-MAD choosing the steps (70 atoms): 1,327 s on 16 vCPUs (AMD EPYC).", "rev-vdW-DF2 relaxation of a slab in our DFT code (64 atoms): 22 s on 16 vCPUs (AMD EPYC).", "rev-vdW-DF2 single point on a slab in our DFT code, with a search for lower electronic states, 3 runs (64 to 70 atoms): 15 to 615 s each on 16 vCPUs (AMD EPYC, Intel Xeon).", "r²SCAN+rVV10 single point on a slab in our DFT code, with a search for lower electronic states, 2 runs (64 to 70 atoms): 84 to 202 s each on 16 vCPUs (AMD EPYC, Intel Xeon).", "optB88-vdW single point on a slab in our DFT code, with a search for lower electronic states, 2 runs (64 to 70 atoms): 29 to 47 s each on 16 vCPUs (AMD EPYC).", "RPBE single point on a slab in our DFT code, with a search for lower electronic states, 2 runs (64 to 70 atoms): 24 to 28 s each on 16 vCPUs (AMD EPYC).", "searches for saddles and their ends with a learned potential, and not DFT (70 atoms): 9 s on one shared H100.", "rev-vdW-DF2 force constants of an adsorbate by finite differences in our DFT code (70 atoms): 395 s on 16 vCPUs (AMD EPYC)."]}